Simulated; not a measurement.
{"material": "amorphous SiO₂/largely crystalline HfO₂ with an oxide layer of In, at 10.9×10¹⁴ cations/cm²", "family": "thinner and thicker dipole layers between amorphous silica and largely crystalline hafnia", "design": {"dopant": "In", "codopant": null, "share": 50, "cations": 12}, "added_cations_1e14_per_cm2": {"In": 10.88}, "method": "Learned potentials made this structure. NEP89 quenched the two films, and PET-MAD relaxed them, and then, with every mass set to 25 u, melted the middle of the stack at 5000 K, held it at 3200 K for 4.5 ps, cooled it to 1400 K in 9 ps and then to 100 K, and relaxed it. r²SCAN at 500 eV (PAW, Γ point, dipole correction) then relaxed it for up to 12 steps, towards 0.12 eV/Å. Atoms tagged 0 stayed where the potentials put them, and those tagged 2 moved as one body. The undoped stacks' and crystalline oxides' values were calculated beforehand in the DFT code, with the same PAW files. A threshold shift is the vacuum step of a blank, which is the same stack with a layer of HfO₂, less this stack's. The blank's layer has as many cations as this one. What HSE06 adds to the blank is taken from a blank with eight. No cell was tested for whether bonds still join the silica to the hafnia.", "check_against_measurements": "At this dose the method failed its check. With La, Al and Y, mean shifts from the blank were 0.37 V off, where predicting no shift gives 0.29, though the three came out in the measured order. From the stack with no layer, which wasn't the check's zero, they were 0.20 V off. The measured values were interpolated or scaled from other doses, and the other elements and quantities are unchecked at this one. No measured shift was compared for In.", "limits": "There is no silicon channel, gate metal or fixed charge, and the layer was put at the interface by hand. The potentials have no explicit long-range electrostatics. PET-MAD's energies favour large dipoles more than r²SCAN's do, so it probably exaggerates differences between layers. The slab's free faces can set its gap. The melt's height is fixed by an assumed volume for each oxide, which the added thickness mostly repeats.", "note": "This is one small glass. Its step scatters from glass to glass by 0.6 to 1.2 V, depending on the layer, so only the mean of many is a prediction. A state's shares are as the DFT code divides it among the atoms, and another division would give other shares.", "zero_of_the_shifts": "The blank only adds HfO₂ to HfO₂, which should shift nothing, yet its vacuum step lies 0.41 ± 0.05 V from that of the stack with no layer, for an unknown cause. So the zero of these shifts is unsure by about that much, and those from the blank were mostly more negative than the measured ones. This layer's mean shift is negative from the blank and positive from the stack with no layer, so the calculation doesn't show which way it moves a threshold.", "threshold_shift_of_all_cells_V": {"mean": -0.212, "standard_error": 0.07, "cells": 126, "mean_from_the_stack_with_no_layer": 0.197}, "r2SCAN": {"vacuum_step_hafnia_less_silica_eV": -1.95, "slab_gap_eV": 2.872, "highest_filled_state_shares": {"O": 0.95, "Si": 0.01, "Hf": 0.01, "In": 0.02}, "lowest_empty_state_shares": {"O": 0.56, "Si": 0.03, "Hf": 0.06, "In": 0.34}, "threshold_shift_V": 0.597, "largest_force_left_eV_per_angstrom": 0.067, "dopants": {"In": {"effective_coordination_number": 5.1, "oxygen_bond_angstrom": 2.145, "share_of_its_oxygens_on_Si": 0.51, "share_of_its_oxygens_on_Hf": 0.58}}, "Si_O_Si_bridges": 36, "oxygens_on_one_Si": 24, "O_O_bonds": 0}, "structure_from_the_learned_potentials": {"cell_angstrom": [10.5, 10.5, 30.0], "elements": "O O O O Si Si O Si Si Si Si O O Si O O O O Si O O O Si O O O Si Si O Si Si Si Si O O O O Si O O O Si O Si O O O O Si O O O O O O Si Si O Si O O O O O Si O O O O Si O O Hf O O O O O O O O O O O O O O Hf O Hf O Hf O O Hf O O O O O Hf Hf O Hf O O O O O Hf O Hf Hf Hf O Hf O Hf O Hf O O O O O O Hf Hf Hf O Hf O O O Hf Hf Hf O O O O Hf Hf O In In In In In O In O O O In O O O O O O O O O In In O In O O O In In O", "tags": "111001101011111101001001001001000101011101111011100000110100111010100101112111121122211222112212121121212222222112221212121211122212112121121112111111111111111111111111111111", "positions_angstrom": [[1.982, 3.259, 10.457], [8.012, 4.668, 15.66], [0.511, 7.612, 12.039], [1.158, 9.436, 7.17], [10.282, 9.322, 7.976], [5.545, 2.75, 13.609], [5.632, 0.673, 17.862], [3.871, 9.848, 6.484], [1.626, 1.839, 11.112], [7.702, 5.45, 6.435], [3.623, 0.322, 9.336], [3.715, 7.386, 10.199], [0.927, 5.5, 10.933], [7.676, 7.68, 13.089], [4.466, 8.409, 12.609], [2.149, 1.56, 12.583], [6.388, 6.367, 6.236], [10.487, 1.748, 11.092], [8.786, 3.986, 8.828], [4.925, 8.612, 6.314], [10.343, 4.315, 9.009], [4.45, 1.598, 8.805], [5.206, 7.167, 6.997], [10.244, 9.923, 12.114], [5.641, 7.363, 8.562], [8.546, 9.056, 5.396], [3.715, 8.632, 11.23], [4.771, 2.083, 7.292], [7.656, 3.997, 5.701], [1.25, 4.495, 9.735], [1.164, 9.407, 5.558], [3.706, 4.853, 7.892], [9.131, 0.048, 5.799], [4.738, 5.012, 9.148], [3.899, 6.18, 6.957], [7.995, 0.869, 11.129], [9.299, 10.493, 7.429], [9.381, 0.867, 11.863], [8.034, 3.659, 10.184], [0.66, 5.687, 13.695], [9.624, 7.906, 7.515], [0.626, 8.931, 11.115], [2.205, 9.189, 11.261], [8.515, 2.437, 14.287], [4.506, 9.97, 10.492], [0.422, 7.996, 5.15], [2.234, 0.823, 9.962], [5.846, 6.282, 11.167], [5.034, 6.488, 9.807], [3.931, 3.467, 7.06], [6.352, 2.299, 7.16], [4.395, 0.877, 6.249], [0.125, 0.099, 5.092], [2.744, 9.601, 5.299], [6.438, 7.223, 13.993], [6.574, 5.0, 16.39], [9.46, 7.758, 5.88], [7.441, 8.954, 12.185], [7.792, 2.586, 6.506], [8.871, 6.288, 5.66], [5.729, 4.282, 13.006], [9.182, 1.085, 13.52], [3.413, 7.25, 14.966], [8.246, 1.367, 5.517], [4.125, 0.671, 17.167], [8.867, 2.793, 7.718], [3.885, 0.406, 15.512], [2.251, 5.004, 8.591], [7.91, 5.144, 8.041], [1.342, 6.207, 12.297], [3.472, 9.816, 8.072], [0.066, 9.174, 9.604], [10.314, 0.791, 16.831], [6.253, 4.408, 19.57], [1.441, 9.507, 24.905], [6.019, 3.588, 17.057], [5.254, 5.396, 15.501], [8.687, 3.917, 18.867], [8.633, 8.096, 18.889], [6.684, 6.008, 24.908], [8.317, 9.459, 21.226], [5.491, 2.265, 20.413], [1.756, 7.756, 23.088], [9.499, 9.511, 24.855], [9.496, 6.016, 24.862], [5.694, 6.17, 21.069], [3.124, 5.914, 21.194], [5.536, 0.759, 24.476], [4.286, 4.266, 22.895], [8.128, 6.012, 23.386], [2.656, 0.848, 19.607], [7.096, 6.182, 19.475], [4.286, 0.759, 22.89], [7.012, 4.261, 23.092], [9.665, 8.003, 20.686], [7.011, 0.76, 23.092], [3.138, 9.43, 21.321], [4.242, 6.019, 24.853], [8.722, 6.023, 20.923], [3.425, 4.192, 19.184], [5.54, 4.26, 24.479], [4.22, 0.818, 20.868], [7.01, 7.76, 23.094], [9.625, 3.999, 20.661], [1.759, 0.759, 23.088], [9.538, 0.76, 22.902], [9.498, 2.51, 24.857], [6.685, 9.51, 24.908], [1.757, 4.262, 23.082], [2.874, 9.508, 23.372], [4.243, 9.511, 24.845], [10.068, 8.062, 17.352], [4.678, 6.453, 13.594], [0.294, 0.758, 24.483], [9.537, 4.262, 22.903], [5.536, 7.76, 24.48], [9.174, 9.644, 16.312], [0.294, 4.259, 24.483], [1.969, 3.824, 15.522], [0.291, 7.757, 24.486], [0.291, 9.673, 20.687], [1.44, 6.005, 24.906], [3.376, 2.101, 17.494], [1.441, 2.512, 24.899], [0.29, 2.208, 20.495], [3.287, 7.72, 19.315], [2.25, 5.99, 19.275], [2.877, 6.01, 23.374], [8.126, 9.51, 23.384], [4.243, 2.511, 24.844], [4.652, 4.273, 20.808], [6.685, 2.51, 24.903], [0.588, 7.361, 19.187], [10.245, 6.032, 16.559], [8.128, 2.51, 23.382], [4.631, 7.918, 20.779], [2.875, 2.512, 23.37], [8.363, 2.491, 21.291], [3.097, 2.679, 21.282], [9.539, 7.757, 22.902], [0.542, 9.783, 17.966], [1.981, 2.689, 19.31], [9.425, 0.756, 20.775], [4.286, 7.758, 22.892], [9.73, 4.058, 17.068], [6.789, 2.528, 18.741], [6.897, 9.71, 19.018], [2.456, 2.003, 14.536], [2.885, 9.067, 15.734], [0.948, 8.197, 15.661], [6.244, 0.034, 11.838], [2.914, 6.111, 12.578], [5.24, 1.654, 12.46], [1.004, 0.476, 15.259], [3.877, 3.99, 16.576], [9.209, 2.299, 15.795], [2.658, 5.705, 17.337], [6.918, 2.232, 14.369], [3.366, 9.783, 17.65], [7.018, 6.082, 17.493], [4.336, 2.889, 14.667], [0.843, 4.562, 19.765], [8.917, 7.857, 14.187], [8.266, 0.832, 19.006], [2.013, 9.38, 19.414], [1.717, 6.001, 15.504], [0.542, 2.446, 17.784], [7.193, 4.719, 11.613], [8.29, 6.302, 12.392], [8.9, 3.678, 13.339], [5.545, 9.835, 20.634], [9.164, 5.608, 14.197], [10.164, 9.473, 14.321], [6.031, 7.858, 19.239]]}, "structure_after_r2SCAN": {"cell_angstrom": [10.5, 10.5, 30.0], "elements": "O O O O Si Si O Si Si Si Si O O Si O O O O Si O O O Si O O O Si Si O Si Si Si Si O O O O Si O O O Si O Si O O O O Si O O O O O O Si Si O Si O O O O O Si O O O O Si O O Hf O O O O O O O O O O O O O O Hf O Hf O Hf O O Hf O O O O O Hf Hf O Hf O O O O O Hf O Hf Hf Hf O Hf O Hf O Hf O O O O O O Hf Hf Hf O Hf O O O Hf Hf Hf O O O O Hf Hf O In In In In In O In O O O In O O O O O O O O O In In O In O O O In In O", "tags": "111001101011111101001001001001000101011101111011100000110100111010100101112111121122211222112212121121212222222112221212121211122212112121121112111111111111111111111111111111", "positions_angstrom": [[1.866, 3.418, 10.601], [7.812, 4.744, 15.438], [0.509, 7.746, 12.117], [1.158, 9.436, 7.17], [10.282, 9.322, 7.976], [5.332, 2.857, 13.428], [5.467, 0.772, 17.581], [3.871, 9.848, 6.484], [1.521, 1.912, 11.037], [7.702, 5.45, 6.435], [3.561, 0.365, 9.302], [3.64, 7.441, 10.119], [0.826, 5.767, 10.73], [7.538, 7.8, 12.996], [4.325, 8.414, 12.548], [1.959, 1.514, 12.508], [6.388, 6.367, 6.236], [10.392, 1.793, 10.892], [8.786, 3.986, 8.828], [4.925, 8.612, 6.314], [10.341, 4.304, 8.968], [4.45, 1.598, 8.805], [5.206, 7.167, 6.997], [10.132, 10.013, 12.002], [5.641, 7.363, 8.562], [8.546, 9.056, 5.396], [3.637, 8.684, 11.156], [4.771, 2.083, 7.292], [7.656, 3.997, 5.701], [1.205, 4.589, 9.716], [1.164, 9.407, 5.558], [3.706, 4.853, 7.892], [9.131, 0.048, 5.799], [4.72, 5.033, 9.158], [3.899, 6.18, 6.957], [7.917, 0.862, 10.821], [9.299, 10.493, 7.429], [9.258, 0.939, 11.642], [8.027, 3.697, 10.19], [0.493, 5.636, 13.497], [9.624, 7.906, 7.515], [0.567, 8.995, 11.087], [2.141, 9.282, 11.137], [8.294, 2.556, 14.051], [4.433, 10.022, 10.463], [0.422, 7.996, 5.15], [2.18, 0.966, 9.86], [5.72, 6.356, 11.185], [4.963, 6.529, 9.789], [3.931, 3.467, 7.06], [6.352, 2.299, 7.16], [4.395, 0.877, 6.249], [0.125, 0.099, 5.092], [2.744, 9.601, 5.299], [6.352, 7.212, 13.895], [6.395, 5.081, 16.182], [9.46, 7.758, 5.88], [7.268, 9.146, 12.222], [7.792, 2.586, 6.506], [8.871, 6.288, 5.66], [5.573, 4.394, 12.885], [8.974, 1.245, 13.257], [3.242, 7.286, 14.754], [8.246, 1.367, 5.517], [3.952, 0.76, 16.91], [8.867, 2.793, 7.718], [3.687, 0.47, 15.271], [2.251, 5.004, 8.591], [7.91, 5.144, 8.041], [1.242, 6.262, 12.187], [3.472, 9.816, 8.072], [0.001, 9.185, 9.591], [9.989, 0.884, 16.661], [6.047, 4.545, 19.342], [1.206, 9.649, 24.615], [5.84, 3.676, 16.849], [5.047, 5.475, 15.34], [8.485, 4.013, 18.603], [8.39, 8.24, 18.629], [6.449, 6.151, 24.618], [8.086, 9.616, 20.933], [5.265, 2.398, 20.126], [1.521, 7.899, 22.798], [9.264, 9.654, 24.565], [9.26, 6.158, 24.573], [5.436, 6.326, 20.795], [2.862, 6.008, 20.915], [5.301, 0.901, 24.186], [4.051, 4.408, 22.605], [7.893, 6.154, 23.096], [2.403, 0.976, 19.348], [6.861, 6.33, 19.227], [4.051, 0.901, 22.6], [6.777, 4.403, 22.802], [9.432, 8.144, 20.413], [6.776, 0.902, 22.802], [2.923, 9.581, 21.038], [4.007, 6.161, 24.563], [8.486, 6.162, 20.66], [3.209, 4.311, 18.885], [5.305, 4.403, 24.19], [3.996, 0.952, 20.578], [6.775, 7.903, 22.804], [9.399, 4.132, 20.392], [1.524, 0.901, 22.798], [9.303, 0.903, 22.612], [9.263, 2.652, 24.567], [6.45, 9.653, 24.618], [1.522, 4.405, 22.792], [2.639, 9.65, 23.082], [4.008, 9.654, 24.555], [9.832, 8.159, 17.078], [4.587, 6.458, 13.419], [0.058, 0.901, 24.193], [9.302, 4.405, 22.613], [5.301, 7.902, 24.19], [8.905, 9.728, 16.098], [0.059, 4.402, 24.194], [1.735, 3.897, 15.412], [0.056, 7.9, 24.196], [0.072, 9.802, 20.427], [1.205, 6.148, 24.616], [3.188, 2.177, 17.236], [1.206, 2.655, 24.609], [0.085, 2.365, 20.294], [3.034, 7.845, 19.07], [2.0, 6.116, 19.01], [2.642, 6.152, 23.085], [7.891, 9.653, 23.094], [4.008, 2.653, 24.554], [4.416, 4.412, 20.526], [6.45, 2.652, 24.614], [0.329, 7.46, 18.93], [10.034, 6.112, 16.267], [7.893, 2.652, 23.092], [4.408, 8.076, 20.484], [2.64, 2.654, 23.08], [8.126, 2.615, 20.986], [2.876, 2.817, 20.995], [9.304, 7.9, 22.612], [0.299, 9.864, 17.724], [1.748, 2.813, 19.06], [9.229, 0.892, 20.495], [4.051, 7.901, 22.602], [9.56, 4.138, 16.821], [6.634, 2.663, 18.525], [6.708, 9.83, 18.704], [2.232, 2.07, 14.438], [2.768, 9.093, 15.518], [0.793, 8.296, 15.479], [6.162, 0.227, 11.668], [2.798, 6.044, 12.463], [5.071, 1.809, 12.225], [0.736, 0.596, 15.121], [3.683, 4.098, 16.405], [9.002, 2.414, 15.543], [2.468, 5.867, 17.108], [6.706, 2.297, 14.162], [3.194, 9.884, 17.422], [6.855, 6.184, 17.257], [4.116, 2.982, 14.476], [0.595, 4.683, 19.447], [8.786, 7.958, 14.094], [8.145, 0.951, 18.668], [1.786, 9.514, 19.135], [1.549, 6.073, 15.274], [0.299, 2.507, 17.588], [7.146, 4.807, 11.569], [8.206, 6.492, 12.215], [8.628, 3.839, 13.127], [5.331, 9.984, 20.317], [9.014, 5.76, 14.067], [10.036, 9.576, 14.149], [5.784, 7.99, 18.938]]}, "run_times": ["melt and quench of 2 cells with the learned potential PET-MAD, 64 runs (174 atoms): 3,226 to 5,689 s each on 4 vCPUs (AMD EPYC, Intel Xeon).", "r²SCAN relaxation, 127 runs (174 atoms): 132 to 1,174 s each on 16 vCPUs (AMD EPYC, Intel Xeon).", "HSE06 single point, 4 runs (174 atoms): 539 to 1,012 s each on 16 vCPUs (AMD EPYC, Intel Xeon)."]}